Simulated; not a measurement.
{"formula": "Ba3Fe2O5Br2", "space_group": "I2_13", "property": "effective masses", "method": {"name": "r²SCAN+U without spin–orbit coupling or phonons, as the bare bands' conductivity masses, averaged over each edge's carriers at 300 K", "program": "The DFT code and BoltzTraP2 26.3.1"}, "notes": ["The distance to the next band is the least at one k-point, among the states within 0.1 eV of the edge.", "The moments are held in their order, which a real crystal may have lost at 300 K. Another order, even of nearly the same energy, can halve or double a heavy mass.", "Values are capped at 50 mₑ. A heavier mass is only rough, and the interpolation's noise can make it far too light.", "These masses can depend strongly on the U, and with the same U two codes differed by a quarter in one of our tests. Real carriers in such a crystal may hop as small polarons, which are left out.", "The remaining notes are on the crystal's structure and ground state.", "In our tests on oxides, the gap in r²SCAN with a U missed measured ones by 0.5 eV on average, and was about as often too wide as too narrow.", "r²SCAN+U can choose the wrong magnetic order, or give one to a crystal that really has none."], "caution": "Some of these results are doubtful; see the notes after them.", "structure": {"cell": {"a": 10.095}, "sites": [["Ba", "12b", 0.4039, 0, 0.25], ["Fe", "8a", 0.095, 0.095, 0.095], ["O", "8a", 0.4896, 0.4896, 0.4896], ["O", "12b", 0.1367, 0, 0.25], ["Br", "8a", 0.3087, 0.3087, 0.3087]], "relaxed_in": "r²SCAN+U (U = 2.5 eV on Fe)", "starting_structure": "a measured one from the Crystallography Open Database"}, "values": {"electron_mass_mₑ": "over 50", "electron_density_of_states_mass_mₑ": 23, "effective_density_of_conduction_states_at_300_K_per_cm3": 2.8e+21, "distance_to_the_next_conduction_band_of_its_spin_eV": 0.0, "hole_mass_mₑ": 11, "hole_density_of_states_mass_mₑ": 11, "effective_density_of_valence_states_at_300_K_per_cm3": 9.6e+20, "distance_to_the_next_valence_band_of_its_spin_eV": 0.0}, "ground_state": {"method": "r²SCAN+U", "program": "dft", "energy_above_hull_meV_per_atom": 0, "magnetic_order": "antiferromagnetic"}, "notes_on_the_results": {"notes": ["Electrons: 51 mₑ in all directions. Their density-of-states mass, with all bands and valleys, is 23.2 mₑ. Two bands of one spin meet at the edge.", "The magnetic cell is twice as large as the crystal's primitive cell. That folds the bands, so the next band can be the same one, brought from another wavevector."], "on_the_method": {"known_error": "We have no test on magnets or on bands as narrow as its electrons' and holes', whose masses depend strongly on the functional and the U, and whose real carriers often hop as small polarons."}}, "run_times": {"this_property": ["r²SCAN+U single point with band energies, 8 runs (48 atoms, 54 k-points, spin-polarised): from 36 s (bands at 1 k-point) to 11 min (bands at 160 k-points) on 16 vCPUs (AMD EPYC), summing to 45 min.", "BoltzTraP2, band interpolation and Boltzmann transport (48 atoms, 48 bands, 60 irreducible k-points): 6 s on 4 vCPUs (AMD EPYC).", "Together these used 12 vCPU-hours."]}}